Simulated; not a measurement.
{"formula": "PdAu14Sb", "space_group": "Amm2", "property": "Mössbauer parameters", "of": {"nucleus": "197Au"}, "method": {"name": "r²SCAN", "program": "dft", "known_error": "Those of linear gold(I) were 11 to 38% too small, and those of square-planar gold(III) up to 1.9 mm/s off, most of all where the measured one is near zero."}, "notes": ["Spin–orbit coupling is left out, which can move the gradients at and beside Au and Sb. In our tests it moved some heavy elements' by next to nothing, and Bi's in Bi₂Se₃ by over half.", "Where the asymmetry is near 1, the signs and Vzz's axis say little."], "caution": "Some of these results are doubtful; see the notes after them.", "values": {"sites": {"Au1": {"isomer_shift_mm_per_s": null, "quadrupole_splitting_mm_per_s": null}, "Au2": {"isomer_shift_mm_per_s": null, "quadrupole_splitting_mm_per_s": 0.2}, "Au3": {"isomer_shift_mm_per_s": null, "quadrupole_splitting_mm_per_s": null}, "Au4": {"isomer_shift_mm_per_s": null, "quadrupole_splitting_mm_per_s": 0.61, "Vzz_1e21_V_per_m2": 5.7, "asymmetry": 0.31, "Vzz_axis": "along its bonds to Au and Sb"}, "Au5": {"isomer_shift_mm_per_s": null, "quadrupole_splitting_mm_per_s": -1.22, "Vzz_1e21_V_per_m2": -10.1, "asymmetry": 0.94, "Vzz_axis": "at 30° to its shortest bond (to Au)"}, "Au6": {"isomer_shift_mm_per_s": null, "quadrupole_splitting_mm_per_s": 0.1}, "Au7": {"isomer_shift_mm_per_s": null, "quadrupole_splitting_mm_per_s": 0.59, "Vzz_1e21_V_per_m2": 5.11, "asymmetry": 0.72, "Vzz_axis": "along its bonds to Au and Sb"}}}, "structure": {"cell": {"a": 9.7, "b": 5.732, "c": 10.216}, "sites": [["Pd", "2a", 0, 0, 0], ["Au", "2b", 0.5, 0, 0.1667], ["Au", "2b", 0.5, 0, 0.6684], ["Au", "4c", 0.2463, 0, 0.8337], ["Au", "4c", 0.2547, 0, 0.331], ["Au", "4d", 0, 0.2482, 0.2494], ["Au", "4e", 0.5, 0.2489, 0.917], ["Au", "8f", 0.2522, 0.2481, 0.0827], ["Sb", "2a", 0, 0, 0.4997]], "relaxed_in": "r²SCAN", "starting_structure": "a calculated one from the Alexandria database"}, "ground_state": {"method": "r²SCAN", "program": "dft", "energy_above_hull_meV_per_atom": 52, "magnetic_order": "none"}, "notes_on_the_results": {"notes": ["The parameters are for atoms at rest. Velocities are for the γ ray of 77.3 keV. The splitting has the sign of eQVzz, for the ground level's tabulated quadrupole moment Q of +547 mb (Stone, IAEA, INDC(NDS)-0833, 2021). A site's number counts its element's sites in the structure's order.", "At Au1 the isomer shift comes out as −0.68 mm/s.", "At Au1 the calculation gives a quadrupole splitting of −0.04 mm/s, from Vzz = −0.36 along b (towards a neighbouring Au) and η = 0.06 (a coarser mesh of k-points changes it by 0.10 mm/s), with Vzz in 10²¹ V/m². The mesh changes the quadrupole splitting by more than its size, so it isn't given as a value.", "At Au2 the isomer shift comes out as −1.00 mm/s.", "At Au2, a coarser mesh of k-points changes the quadrupole splitting by 0.09 mm/s.", "So its gradient, in 10²¹ V/m², isn't given as a value: Vzz = +1.78 along a and η = 0.61.", "At Au3 the isomer shift comes out as −0.89 mm/s.", "At Au3 the calculation gives a quadrupole splitting of −0.05 mm/s, from Vzz = −0.41 at 89° to its shortest bond (to Au) and η = 0.60 (a coarser mesh of k-points changes it by 0.07 mm/s), with Vzz in 10²¹ V/m². The mesh changes the quadrupole splitting by more than its size, so it isn't given as a value.", "At Au4 the isomer shift comes out as −0.71 mm/s.", "At Au4, a coarser mesh of k-points changes the quadrupole splitting by 0.09 mm/s.", "At Au5 the isomer shift comes out as −0.29 mm/s.", "At Au6 the isomer shift comes out as −0.97 mm/s.", "At Au6, a coarser mesh of k-points changes the quadrupole splitting by 0.10 mm/s.", "So its gradient, in 10²¹ V/m², isn't given as a value: Vzz = +0.88 along a and η = 0.85.", "At Au7 the isomer shift comes out as −0.63 mm/s.", "At Au7, a coarser mesh of k-points changes the quadrupole splitting by 0.08 mm/s.", "By Löwdin's projections in the DFT code, Au4's d orbitals hold 9.77 electrons, and dxy + dx²−y² − (dxz + dyz)/2 − dz² is +0.01, with z along the axis of Vzz; Au5's d orbitals hold 9.75 electrons, and dxy + dx²−y² − (dxz + dyz)/2 − dz² is −0.02, with z along the axis of Vzz; Au7's d orbitals hold 9.76 electrons, and dxy + dx²−y² − (dxz + dyz)/2 − dz² is +0.02, with z along the axis of Vzz. These counts move charge from anions to cations, so they compare only between sites with like neighbours, and to about 0.03 electron. A positive imbalance makes Vzz more positive, but uneven p orbitals, which aren't counted, often outweigh it.", "The isomer shift is against a source in Pt, from the density at the nucleus by a straight line that is fitted to the measured shifts of 12 sites. It misses those by nearly a fifth of their range, so the shift isn't given as a value."]}, "run_times": {"this_property": ["r²SCAN single point with electric field gradients (16 atoms, 847 k-points): 95 s on 16 vCPUs (Intel Xeon).", "r²SCAN single point with electric field gradients on a coarser k-mesh as a check (16 atoms, 320 k-points): 2.7 min on 4 vCPUs (Intel Xeon).", "r²SCAN single point (16 atoms, 768 k-points): 1.9 min on 16 vCPUs (Intel Xeon).", "Together these used 67 vCPU-minutes."]}}